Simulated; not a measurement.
{"formula": "TlAgFe2Cl8", "space_group": "R-3", "property": "refractive index and optical absorption", "method": {"name": "r²SCAN+U+rVV10 by independent particles, moved to HSE06's gap, without excitons, local fields, phonons or spin–orbit coupling", "program": "dft", "known_error": "We have no test on magnets, and in our tests on 54 other crystals with direct gaps over 1.2 eV, it missed the refractive index measured below the gap by 3% on average."}, "notes": ["In a magnet one shift for all transitions is crude, and those within an ion's own shell, which colour many such crystals, are missing. Its magnetic order, with its orbitals, has less symmetry than the given structure, and so adds to any difference between polarisations. Domains, or warmth, would average that part out. If p, d or f levels of Tl form a band edge, spin–orbit coupling mixes them, which can brighten a weak or forbidden transition, though not one that parity forbids.", "The onsets share the error of HSE06's gap. In our tests on 44 magnetic insulators of 3d metals, HSE06 missed the measured gap, mostly an edge of absorption, by 0.7 eV on average, and was usually too wide.", "The remaining notes are on the crystal's structure and ground state.", "In our tests on five chlorides and bromides, the gap in r²SCAN with a U was up to 1.5 eV too narrow.", "r²SCAN+U+rVV10 can choose the wrong magnetic order, or give one to a crystal that really has none."], "caution": "Some of these results are doubtful; see the notes after them.", "values": {"refractive_index_at_long_wavelengths": 1.98, "electronic_permittivity": 3.93, "refractive_index_at_589_nm": 2.1, "refractive_index_at_589_nm_by_polarisation": {"across c": 2.12, "along c": 2.07}, "birefringence_at_long_wavelengths": 0.022, "birefringence_at_589_nm": 0.051, "abbe_number": 7.2, "onset_of_direct_absorption_at_1_per_μm_eV": 2.87, "onset_above_band_gap_eV": 0.0, "onset_of_direct_absorption_at_10_per_μm_eV": 2.97, "direct_absorption_at_589_nm_per_μm": 0, "efficiency_of_an_ideal_solar_cell_0.5_μm_thick_by_direct_absorption_percent": 5.4}, "structure": {"cell": {"a": 6.314, "c": 26.577}, "sites": [["Tl", "3a", 0, 0, 0], ["Ag", "3b", 0, 0, 0.5], ["Fe", "6c", 0, 0, 0.2505], ["Cl", "6c", 0, 0, 0.3334], ["Cl", "18f", -0.0106, 0.343, 0.4409]], "relaxed_in": "r²SCAN+U+rVV10 (U = 2.5 eV on Fe)", "starting_structure": "a calculated one from the Alexandria database"}, "ground_state": {"method": "r²SCAN+U+rVV10", "program": "dft", "energy_above_hull_meV_per_atom": 8, "magnetic_order": "antiferromagnetic"}, "notes_on_the_results": {"notes": ["Every transition is moved up by 0.95 eV, which makes the least direct gap 2.87 eV, as in HSE06. That is also its band gap.", "The transition across r²SCAN+U+rVV10's least direct gap is weak: its Kane energy 2|p|²/m is 0.10 eV, as a mean over polarisations (0.14 across c and 0.01 along c). That is summed over the 2 transitions within about 0.03 eV of the lowest. No transition at that point up to 3.0 eV higher has a mean Kane energy of 1 eV.", "The polarisations' onsets lie close together: their spread, from where one reaches 1 per μm to where all do, is 0.08 eV.", "Up to 10 eV, the mean ε₂, smoothed by 0.1 eV, has peaks of 3.8 at 3.1 eV, 2.8 at 4.4 eV, 4.7 at 7.3 eV and 2.5 at 9.0 eV.", "Sunlight (AM1.5G) offers 2.6 mA/cm² above the band gap of 2.87 eV, of which a film 500 nm thick on a mirror, with no reflection at its front, absorbs 2.3. With only the radiative loss of a perfect absorber with that gap, a film's efficiency would be 5.4%.", "The order of its spins splits polarisations that the given structure makes alike, so the spread of the onsets is unsure, and the birefringence may owe something to that order."]}, "run_times": {"this_property": ["HSE06 single point with band energies (24 atoms, 18 k-points, bands at 9 k-points, spin-polarised): 2.2 min on 32 vCPUs (Intel Xeon).", "r²SCAN+U+rVV10 single point with independent-particle optics (24 atoms, 100 k-points, 251 bands, k·p interpolation between the k-points, spin-polarised): 6.1 min on 16 vCPUs (Intel Xeon).", "r²SCAN+U+rVV10 single point with independent-particle optics (24 atoms, 100 k-points, 1 k-point for the optics, 62 empty bands, spin-polarised): 4.3 min on 16 vCPUs (Intel Xeon).", "Together these used 3.9 vCPU-hours."]}}